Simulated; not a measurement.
{"formula": "Ba2Ga2O5", "space_group": "Imma", "property": "large polarons", "method": {"name": "r²SCAN, by Fröhlich's model and Feynman's solution of it, from the band masses, the Born charges and the vibrations at Γ", "program": "dft", "known_error": "In our tests on six simple semiconductors and halides, the electrons' coupling lay within 20% of the value that follows from measurements in five (listed by Devreese, arXiv:cond-mat/0004497) and was half of it in CuCl (whose measured phonon we took from memory), and holes, edges of d or f bands and compounds of Pb, Bi or Po weren't tested."}, "notes": ["Masses are in electron masses, at the polar phonons' energy from each band edge, and α is the Fröhlich coupling. The model leaves out short-range forces, which can trap a carrier whatever its α.", "Here k is in the reciprocal vectors of the cell that is given.", "The remaining notes are on the crystal's structure and ground state.", "The gap in r²SCAN is typically 20 to 30% too narrow, by our tests."], "caution": "Some of these results are doubtful; see the notes after them.", "values": {"electron_frohlich_coupling": null, "electron_polaron_binding_meV": null, "electron_polaron_mass_m_e": null, "hole_frohlich_coupling": null, "hole_polaron_binding_meV": null, "hole_polaron_mass_m_e": null, "mean_longitudinal_polar_phonon_meV": null}, "structure": {"cell": {"a": 5.769, "b": 15.347, "c": 5.87}, "sites": [["Ba", "8h", 0, 0.1176, 0.5007], ["Ga", "4a", 0, 0, 0], ["Ga", "4e", 0, 0.25, 0.0579], ["O", "4c", 0.25, 0.25, 0.25], ["O", "8g", 0.25, 0.0073, 0.25], ["O", "8h", 0, 0.1392, 0.9424]], "relaxed_in": "r²SCAN", "starting_structure": "a guess, made by putting other elements into another crystal's structure, and relaxing or resizing it with learned potentials"}, "ground_state": {"method": "r²SCAN", "program": "dft", "energy_above_hull_meV_per_atom": 100, "magnetic_order": "none"}, "notes_on_the_results": {"notes": ["A vibration at Γ is imaginary, at 195i cm⁻¹, so the crystal would distort. That vibration's kinetic energy is 100% O.", "ε∞ is 4.25. What follows is for the undistorted crystal, and leaves out any vibration that stays imaginary with the long wave's own field. By the others, 1/ε∞ − 1/ε₀, as a mean over directions, is 0.193. The longitudinal polar modes that screen most lie between 33 and 85 meV. Of all this, only ε∞ counts as a value.", "Electrons, at Γ: the conductivity mass is 0.24, and α uses ⟨√m⟩² = 0.24. Summed over the polar modes, α is 1.55, and with a mean phonon of 54 meV the length √(ħ/2mω) is 17.1 Å. The polaron is bound by 84.9 meV, and its mass is 0.32. None of these numbers for the electrons counts as a value, since the crystal would distort.", "Holes, at the zone-boundary point k = (0, 1, 0): the conductivity mass is 1.8, and α uses ⟨√m⟩² = 3.2. Summed over the polar modes, α is 5.71, and with a mean phonon of 53 meV the length √(ħ/2mω) is 4.7 Å. The polaron is bound by 334 meV, and its mass is 110. With the band's anisotropy, the coupling is taken to add to the polaron's mass as α = 8.87 would in a round band. By direction and band, the masses run from about 0.75 to 22 or more, so one mass stands for them only roughly. The polaron's binding and mass are unsure, since so strongly coupled a carrier may well trap itself and hop, which a large polaron's model doesn't describe. None of these numbers for the holes counts as a value, since the crystal would distort.", "The remaining notes are on the crystal's structure and ground state.", "Learned potentials relaxed some other structures of this formula and put them higher, and DFT didn't calculate them, so one may still be lower."]}, "run_times": {"this_property": ["r²SCAN DFPT Γ-point phonons, permittivity and Born charges with their ground state (18 atoms, 64 k-points, further k-points of its own for the field's response): 80 s on 16 vCPUs (AMD EPYC).", "r²SCAN single point with band energies, 2 runs (18 atoms, 32 k-points, bands at 56 k-points): 9 s each on 16 vCPUs (AMD EPYC).", "Together these used 26 vCPU-minutes."]}}